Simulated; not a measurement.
{"formula": "Y4ZnSe2", "space_group": "C2/m", "property": "relaxed structure and formation energy", "method": {"name": "r²SCAN+rVV10", "program": "dft"}, "notes": ["A learned potential took the relaxation's first steps, and DFT finished it. No distortion of lower symmetry was looked for, except any that an order of spins or orbitals brings, so the crystal may be unstable against one.", "The hull is built from a list of measured and predicted phases of these elements, in the same method. Most of those were relaxed by a learned potential and then loosely by DFT, which in a few left the potential's cell as it was.", "In our tests the cohesive energies of 22 transition metals missed by 0.4 eV per atom on average, and a compound carries its elements' errors in proportion.", "The states at the Fermi level are averaged over about 0.1 eV.", "A label such as Y1 counts that element's sites, in the structure's order.", "The formation energy is relative to hcp Y (ferromagnetic in r²SCAN+rVV10, unlike the real metal; the moments lower that metal by about 40 meV per Y atom), hcp Zn and trigonal Se.", "Our list of phases has no other structure of this formula, so none was compared."], "structure": {"cell": {"a": 14.732, "b": 3.97, "c": 6.991, "beta": 117.67}, "sites": [["Y", "4i", 0.1157, 0, 0.766], ["Y", "4i", 0.3783, 0, 0.6878], ["Zn", "2a", 0, 0, 0], ["Se", "4i", 0.2448, 0, 0.2345]], "relaxed_in": "r²SCAN+rVV10", "before_relaxation": {"source": "a calculated one from the Alexandria database", "space_group": "C2/m", "cell": {"a": 14.806, "b": 3.986, "c": 7.058, "beta": 117.7}, "sites": [["Y", "4i", 0.1158, 0, 0.7645], ["Y", "4i", 0.3775, 0, 0.6836], ["Zn", "2a", 0, 0, 0], ["Se", "4i", 0.2437, 0, 0.2325]]}}, "values": {"formation_energy_eV_per_atom": -1.206, "energy_above_hull_meV_per_atom": 106, "cohesive_energy_eV_per_atom": 4.7, "band_gap_eV": 0.0, "states_at_fermi_level_per_eV_per_atom": 0.6, "unenhanced_sommerfeld_coefficient_mJ_per_K2_per_mol_of_atoms": 1.42, "density_g_per_cm3": 5.31, "volume_Å3_per_atom": 25.87, "magnetic_order": "none", "dimensions_of_bonding": 3, "is_polar": false, "nearest_neighbours_Å": {"Y–Se": 2.85, "Y–Zn": 2.86}, "neighbours": {"Y1": "3 Se (2 at 2.86 and 1 at 2.93 Å), 1 Zn at 2.86 Å and 5 Y (1 at 3.70, 2 at 3.78 and 2 at 3.83 Å)", "Y2": "3 Se (1 at 2.85 and 2 at 2.91 Å) and 2 Zn at 2.88 Å [YSe₃, with angles of 86 and 92°]", "Zn": "6 Y (2 at 2.86 and 4 at 2.88 Å) and 2 Se at 3.19 Å", "Se": "6 Y at 2.85 to 2.93 Å and 1 Zn at 3.19 Å [SeY₆ octahedron, angles 83 to 95°]"}, "shortest_distances_of_other_pairs_Å": {"Zn–Zn": 3.97}, "lowest_mixture_of_other_formulas": [{"formula": "Y6ZnSe5", "space_group": "C2/m", "share_of_atoms": 0.686, "formation_energy_eV_per_atom": -1.811, "structure_is_from": "Alexandria"}, {"formula": "Y2Zn", "space_group": "Pnma", "share_of_atoms": 0.257, "formation_energy_eV_per_atom": -0.272, "structure_is_from": "OQMD"}, {"formula": "Y", "share_of_atoms": 0.057}], "energy_above_that_mixture_meV_per_atom": 106}, "notes_on_the_results": {"notes": ["Through its 3 Se, each Y shares edges with 3 Y, and corners with 9 Y (Y–Se–Y 83 to 177°). That count leaves out Zn.", "No lower state came from starting with parallel or opposed spins. The first, coarse run had moments, which died in the relaxation."], "on_the_method": {"known_error": "On compounds with a large volume per atom in our tests, it missed measured formation enthalpies by 0.06 eV per atom and volumes by 1.7% on average. Its competing phases and elements may have used any of our builds. Put on one zero, their energies agreed within 0.13 meV per atom in nine of ten, but about one magnetic run in fifty ended in another state."}}, "run_times": {"relaxation_and_ground_state": ["The learned potential PET-MAD, first guess at the structure, which DFT may not use (7 atoms): 12 s on 4 vCPUs (AMD EPYC).", "r²SCAN+rVV10 single point, 2 runs (7 atoms): 17 s (200 k-points, light settings) and 32 s (48 k-points, spin-polarised) on 4 vCPUs (Intel Xeon).", "r²SCAN+rVV10 single point, 9 runs: from 10 s (14 atoms, 100 k-points, spin-polarised, light settings) to 18 s (7 atoms, 200 k-points, spin-polarised, light settings) on 16 vCPUs, summing to 2.1 min.", "r²SCAN+rVV10 relaxation, 2 runs (7 atoms, 243 k-points, spin-polarised, 5 steps): 31 to 45 s each on 16 vCPUs (Intel Xeon).", "r²SCAN+rVV10 single point with band energies (7 atoms, 240 k-points, bands at 372 k-points): 12 s on 16 vCPUs (Intel Xeon).", "Together these used 61 vCPU-minutes."]}}